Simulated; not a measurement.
{"formula": "Ca3Ni7Pd2", "space_group": "R-3m", "property": "Bader charges", "method": {"name": "r²SCAN, with Bader's analysis of the density", "program": "our DFT code", "known_error": "In our tests on over 100 crystals, our DFT code's and VASP's mean charges of an element differed by 0.01 e in the median, and by about 0.3 e at most, in perchlorates, where our DFT code's match a calculation with all the electrons."}, "notes": ["Sites are numbered by element in the order of the structure's list, and are given only where an element's atoms differ by 0.05 e or more.", "A Bader charge is not an oxidation state: in a salt it's usually smaller, and in an alloy it also counts how the atoms share the space.", "Our own script averages the atoms' charges, and gives any maximum of the density on a bond between two like atoms of a non-metal or metalloid to those atoms.", "Electrons between the atoms, as in an electride, count as an atom's unless the density has a maximum there.", "The remaining notes are on the crystal's structure and ground state.", "r²SCAN can give a metal moments that are too large, or that the real one lacks, and can choose the wrong order."], "caution": "The crystal's structure or ground state is in some doubt; see the notes after the results.", "structure": {"cell": {"a": 5.014, "c": 24.886}, "sites": [["Ca", "3a", 0, 0, 0], ["Ca", "6c", 0, 0, 0.1404], ["Ni", "3b", 0, 0, 0.5], ["Ni", "18h", 0.1658, 0.8342, 0.4188], ["Pd", "6c", 0, 0, 0.3322]], "relaxed_in": "r²SCAN", "starting_structure": "a calculated one from the Open Quantum Materials Database"}, "values": {"mean_charges_e": {"Ca": 1.31, "Ni": -0.4, "Pd": -0.56}, "charges_of_unlike_sites_e": {"Ca1": 1.38, "Ca2": 1.27, "Ni1": -0.54, "Ni2": -0.38}, "mean_basin_volumes_Å3": {"Ca": 12.5, "Ni": 15.3, "Pd": 17.9}}, "ground_state": {"method": "r²SCAN", "program": "our DFT code", "energy_above_hull_meV_per_atom": 63, "magnetic_order": "ferromagnetic", "kind_of_order_is_decided_in_this_method": false}, "notes_on_the_results": {"notes": ["The remaining notes are on the crystal's structure and ground state.", "The magnetic order is undecided, since the lowest states are too close to rank with confidence."]}, "run_times": {"this_property": ["Our DFT code, r²SCAN single point with Bader charges (12 atoms, 512 k-points, spin-polarised): 37 s on 16 vCPUs (AMD EPYC)."]}}